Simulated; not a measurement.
{"formula": "RhIr2Te6", "space_group": "C2/m", "property": "orbital make-up of the electronic states", "method": {"name": "r²SCAN, with Löwdin's projections of the states", "program": "our DFT code", "known_error": "In our tests on 61 crystals, our DFT code and VASP agreed within 0.05 eV on a centre and 1 point on a share nine times in ten, but another choice of orbitals often changes a share by 10 to 60% of itself, and typically moves a centre by 0.1 eV, or by 0.3 for an early metal's d and 0.7 for a metal's p."}, "notes": ["Our DFT code projects the states on free atoms' orbitals, made orthogonal by Löwdin's method, and our own script averages over energy, so counts and shares are approximate.", "A shell's centre is the mean energy of the middle 80% of its filled states, over all its element's atoms, and its marks are the means around their 10% and 90% points. Its count includes its share of the bonds, so a formally empty shell has one too.", "Energies are from the Fermi level, and states are counted down to −12 eV, or −17 for Te 5s and Te 5p. A shell may have gaps between its marks, so its centre is a mean and needn't be a level. Weight in a distant band can pull a mark far out, and the centre too.", "Densities of states are of both spins, and are converged to about 5%, except beside narrow peaks and in dips. Those at the Fermi level are averaged over about 0.1 eV, so beside a steep edge they take in its tail.", "The rest of the states lies in shells that aren't named, such as most elements' outer s, or in no orbital, as between the atoms. Most metals' empty p shells aren't projected on, so their neighbours' counts and shares take in part of that weight.", "These states are calculated without spin–orbit coupling, which would split Ir 5d and Te 5p."], "structure": {"cell": {"a": 20.03, "b": 4.027, "c": 5.412, "beta": 90.28}, "sites": [["Rh", "2a", 0, 0, 0], ["Ir", "4i", 0.3407, 0, 0.5064], ["Te", "4i", 0.1205, 0, 0.2114], ["Te", "4i", 0.2184, 0, 0.7371], ["Te", "4i", 0.4561, 0, 0.2814]], "relaxed_in": "r²SCAN", "starting_structure": "a calculated one, made by putting other elements into a structure from the Materials Project or the Crystallography Open Database and relaxing it with the learned potential PET-OMat"}, "values": {"filled_shells": {"Rh 4d": {"electrons_per_atom": 8.3, "centre_eV": -3.24, "lower_mark_eV": -5.4, "upper_mark_eV": -1.7}, "Ir 5d": {"electrons_per_atom": 8.0, "centre_eV": -3.21, "lower_mark_eV": -5.5, "upper_mark_eV": -1.4}, "Te 5s": {"electrons_per_atom": 1.8, "centre_eV": -12.16, "lower_mark_eV": -13.5, "upper_mark_eV": -7.7}, "Te 5p": {"electrons_per_atom": 4.0, "centre_eV": -4.03, "lower_mark_eV": -6.5, "upper_mark_eV": -1.2}}, "states_at_the_fermi_level_per_eV_per_atom": 0.21, "mean_states_per_eV_per_atom_in_ranges_from_the_fermi_level": {"−1.5 to 0 eV": 0.42, "−0.3 to 0 eV": 0.2, "0 to 0.3 eV": 0.28, "0 to 1.5 eV": 0.5}, "shares_at_the_fermi_level_percent": {"Te 5p": 50, "Rh 4d": 20, "Ir 5d": 18, "Te 5s": 8, "the rest": 4}, "states_at_the_fermi_level_per_eV_per_atom_of_its_element": {"Rh 4d": 0.39, "Ir 5d": 0.17, "Te 5s": 0.025, "Te 5p": 0.16}}, "ground_state": {"method": "r²SCAN", "program": "our DFT code", "energy_above_hull_meV_per_atom": 2, "magnetic_order": "none"}, "notes_on_the_results": {"notes": ["Within 1.5 eV of the Fermi level the density of states, per eV and atom and averaged over about 0.1 eV, is highest (0.71) at +0.95 eV. Within 1.5 eV of the Fermi level it is lowest (0.19) at −0.10 eV."]}, "run_times": {"this_property": ["Our DFT code, r²SCAN single point with density of states (9 atoms, 567 k-points, 3,468-point k-mesh for the density of states): 1.8 min on 16 vCPUs (AMD EPYC)."]}}